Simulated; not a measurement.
{"formula": "Y6MgSn2S14", "space_group": "P3", "property": "band gap under pressure", "method": {"name": "r²SCAN, from cells of slightly less and more volume with the shape and atoms relaxed, at 0 K", "program": "dft", "known_error": "In our tests of r²SCAN on nine mostly stiff crystals without moments, the gap's dE/d ln V was on average 1.0 eV from the measured one and its dE/dP 7 meV per GPa, though a soft crystal's error per GPa can be many times that."}, "notes": ["The slopes leave out spin–orbit coupling, which can change them.", "The remaining notes are on the crystal's structure and ground state.", "The gap in r²SCAN is typically 20 to 30% too narrow, by our tests."], "caution": "The crystal's structure or ground state is in some doubt; see the notes after the results.", "structure": {"cell": {"a": 9.714, "c": 6.223}, "sites": [["Y", "3d", 0.1532, 0.3578, 0], ["Y", "3d", 0.3642, 0.2116, 0.5122], ["Mg", "1a", 0, 0, 0.3326], ["Sn", "1b", "1/3", "2/3", 0.4379], ["Sn", "1c", "2/3", "1/3", 0.9498], ["S", "1b", "1/3", "2/3", 0.8203], ["S", "1c", "2/3", "1/3", 0.3303], ["S", "3d", 0.1104, 0.2507, 0.583], ["S", "3d", 0.0822, 0.5603, 0.2584], ["S", "3d", 0.2504, 0.1381, 0.105], ["S", "3d", 0.5193, 0.0821, 0.7695]], "relaxed_in": "r²SCAN", "starting_structure": "a guess, made by putting other elements into a known structure and scaling its cell"}, "values": {"gap_slope_with_pressure_meV_per_GPa": 17.5, "gap_slope_with_log_volume_eV": -1.12, "least_direct_gap_slope_with_log_volume_eV": -1.13, "hydrostatic_bulk_modulus_GPa": 63.8}, "ground_state": {"method": "r²SCAN", "program": "dft", "energy_above_hull_meV_per_atom": 31, "band_gap_eV": 2.26, "band_gap_with_spin_orbit_eV": 2.25, "magnetic_order": "none"}, "notes_on_the_results": {"notes": ["With 2% less and more volume (steps of 0.02 in ln V), and the shape and atoms relaxed, the pressure changes by +1.33 and −1.22 GPa, which is a bulk modulus of 63.8 GPa. Each 1% of volume changes a by 0.30% and c by 0.40%.", "The r²SCAN gap changes by +22 meV when squeezed and by −23 meV when stretched, so dE/d ln V is −1.12 eV and dE/dP is 17.5 meV per GPa.", "The gap stays direct, so the least direct gap has nearly the same slope.", "The remaining notes are on the crystal's structure and ground state.", "The crystal's relaxation moved far from the starting structure."]}, "run_times": {"this_property": ["r²SCAN relaxation in a fixed cell, 7 runs (23 atoms, 96 k-points): from 13 s (3 steps) to 30 s (5 steps) on 16 vCPUs (AMD EPYC), summing to 2.8 min.", "r²SCAN single point with band energies, 3 runs (23 atoms, 24 k-points, bands at 28 k-points): 10 to 14 s each on 16 vCPUs (AMD EPYC), summing to 35 s.", "Together these used 55 vCPU-minutes."]}}